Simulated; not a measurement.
{"material": "amorphous C₄₂B₃₀N₂₂H₆ at 3.094 g/cm³", "family": "covalent amorphous films", "design": {"base": "C", "second": "H", "second_percent": 6, "third": "B", "third_percent": 30, "fourth": "N", "fourth_percent": 22, "packing": 93}, "nominal_atomic_percent": {"B": 30.0, "C": 42.0, "H": 6.0, "N": 22.0}, "method": "One cell of this glass, which learned potentials quenched from the melt and DFT then relaxed. One cell's values scatter about the glass's. Springs hindered gas molecules from forming while it was hot, and where there is Si they also hinder any O from bonding to C or H. The density is an input. So fast a quench leaves far more dangling bonds than a real film has, and the composition may really crystallise or unmix. VASP then calculated the cells in r²SCAN+rVV10 at one k-point, without spin. A cell counts as relaxed if no force is over 0.15 eV/Å. A learned potential proposes how the ions follow a strain or a field, and directions in which it slides are pinned. That can leave one cell's modulus a fifth too high. The moduli are Voigt's averages, an upper bound. Neighbours are counted within 0.4 Å of the sum of their covalent radii but not across four-membered rings, and their means are over the atoms other than hydrogen. The mean bond length averages each kind of bond's median, and leaves out bonds to hydrogen. The formation energy is from the elements' crystals and molecules, whose runs had their own cutoff and k-meshes, with no correction. The electrons' responses are plain r²SCAN's. The spectrum is of independent electrons on a finer mesh, with the empty bands raised by HSE06's shift. The index is at 633 nm, from ε∞ in a finite field, with that spectrum's dispersion. A defect's absorption can pull a cell's index below √ε∞.", "check_against_measurements": {"summary": "Against measurements on deposited films, at their measured densities, this method's mean error, and its root-mean-square error in a change, were: Young's modulus 15% high and 31% (9 cases, and 4 with no value); index 31% high and 76% (10 cases, and 7 with no value); dielectric constant κ 4% low and 23% (13 cases, and 1 with no value). Over amorphous materials of all sorts, they were 1% high and 2% for 50 bond lengths, and 1% high and 13% for 53 coordination numbers. The index did no better than predicting no change. No formation energy or thermal conductivity was compared.", "properties": {"Young's modulus": {"bar": "missed, with an error in a change of 31%, against a bar of 22% and 143% for predicting no change", "least_change_taken_as_resolved": "37%"}, "dielectric constant κ": {"bar": "missed, with an error in a change of 23%, against a bar of 15% and 40% for predicting no change", "least_change_taken_as_resolved": "27%"}, "mean bond length": {"bar": "missed, with an error in a change of 2.7% among films, against a bar of 2% and 22% for predicting no change", "least_change_taken_as_resolved": "4%"}, "mean coordination number": {"bar": "missed, with an error in a change of 13% (15% among films), against a bar of 10% and 69% for predicting no change", "least_change_taken_as_resolved": "17%"}}, "failed": {"refractive index": "an error in a change of 76%, against a bar of 3.5% and 18% for predicting no change"}}, "atoms_in_the_cell": {"B": 31, "C": 43, "H": 6, "N": 23}, "density_g_per_cm3": 3.094, "mean_coordination": 3.794, "mean_bond_length_angstrom": 1.529, "formation_energy_ev_per_atom": 0.033, "pressure_gpa": 27.894, "hse06_gap_between_levels_at_gamma_ev": 1.413, "failures": ["It gave no elastic constants. The learned potential, which proposes the ions' moves, kept sliding into other minima.", "It gave no response to a field. Its ε∞ was very uneven or far too large, as a level in the gap can make it, and is left out."], "structure_from_the_learned_potential": {"cubic_cell_side_angstrom": 8.587, "positions_angstrom": {"B": [[6.785, 2.075, 7.271], [0.229, 3.276, 3.406], [1.07, 3.364, 5.08], [3.383, 7.486, 7.942], [8.198, 0.367, 5.971], [3.334, 7.628, 5.226], [1.017, 8.06, 0.941], [5.073, 6.929, 1.231], [6.483, 7.673, 8.009], [3.075, 1.176, 6.525], [5.606, 8.533, 6.071], [2.242, 6.711, 1.947], [7.267, 5.812, 0.903], [6.815, 6.839, 5.712], [3.342, 0.451, 1.289], [4.821, 2.989, 6.002], [3.562, 2.742, 8.451], [3.677, 3.419, 4.174], [6.735, 8.37, 3.864], [5.896, 2.137, 3.439], [1.712, 8.248, 6.952], [0.849, 5.561, 6.604], [8.179, 1.53, 3.854], [0.706, 1.924, 7.61], [5.324, 4.17, 2.149], [4.981, 5.804, 6.871], [5.923, 4.05, 8.444], [3.828, 5.897, 3.512], [8.479, 3.314, 0.255], [0.382, 7.113, 3.033], [2.744, 4.677, 2.269]], "C": [[4.805, 2.259, 4.436], [5.013, 6.859, 2.87], [5.259, 7.986, 3.681], [4.079, 5.325, 5.738], [6.099, 4.701, 7.12], [6.494, 6.161, 3.14], [4.246, 2.059, 7.158], [7.321, 3.598, 5.327], [8.195, 4.38, 2.551], [5.446, 1.11, 7.229], [4.315, 5.708, 0.661], [7.709, 4.961, 4.895], [1.857, 2.417, 1.566], [0.131, 0.821, 1.483], [6.528, 2.233, 1.251], [0.709, 0.994, 2.958], [2.526, 5.303, 8.361], [2.264, 5.864, 3.195], [6.359, 3.449, 6.286], [1.068, 3.441, 7.584], [1.051, 6.017, 3.977], [0.768, 6.618, 5.334], [4.071, 1.131, 4.568], [6.854, 5.053, 2.21], [6.944, 2.946, 0.084], [2.054, 8.485, 4.619], [5.541, 0.285, 8.448], [0.939, 8.083, 5.615], [5.954, 0.871, 1.11], [8.142, 6.024, 5.872], [2.344, 3.832, 8.424], [1.441, 8.381, 3.25], [7.251, 1.033, 1.776], [1.252, 6.034, 8.052], [1.444, 2.288, 2.982], [0.212, 4.837, 3.892], [6.468, 5.744, 4.532], [8.241, 2.649, 4.777], [0.277, 5.737, 0.676], [1.876, 3.813, 1.308], [0.463, 4.374, 1.29], [2.697, 1.255, 4.883], [2.241, 2.582, 4.271]], "H": [[2.306, 1.08, 8.275], [5.243, 0.716, 1.913], [7.624, 7.922, 7.757], [7.285, 7.629, 2.081], [7.059, 5.205, 7.217], [5.611, 5.117, 4.663]], "N": [[2.984, 5.71, 1.134], [3.142, 1.85, 1.065], [4.564, 8.421, 4.795], [1.853, 1.071, 7.37], [2.354, 8.225, 1.997], [1.63, 7.464, 8.211], [0.724, 6.78, 1.598], [3.936, 4.075, 5.515], [3.821, 6.014, 7.917], [3.217, 8.121, 6.636], [4.844, 4.374, 0.736], [1.096, 4.142, 6.347], [7.457, 7.336, 3.052], [8.091, 1.401, 6.951], [6.971, 8.4, 5.344], [3.639, 6.239, 4.928], [0.643, 1.961, 0.749], [4.253, 8.162, 0.439], [5.852, 2.848, 2.297], [6.95, 1.12, 3.214], [5.742, 7.129, 6.723], [6.403, 6.807, 0.585], [4.088, 4.425, 3.054]]}}, "structure_relaxed_by_dft": {"cubic_cell_side_angstrom": 8.587, "positions_angstrom": {"B": [[6.797, 2.073, 7.27], [0.188, 3.199, 3.336], [1.012, 3.429, 4.965], [3.792, 7.485, 7.787], [8.209, 0.393, 5.987], [3.301, 7.638, 5.227], [0.659, 7.996, 0.765], [5.124, 6.923, 1.217], [6.498, 7.684, 8.006], [3.051, 1.193, 6.568], [5.606, 8.572, 6.079], [2.326, 6.805, 1.98], [7.291, 5.818, 0.92], [6.803, 6.862, 5.724], [3.339, 0.443, 1.293], [4.779, 2.997, 6.023], [3.616, 2.783, 8.478], [3.65, 3.424, 4.147], [6.765, 8.366, 3.891], [5.926, 2.159, 3.466], [1.641, 8.247, 6.996], [0.862, 5.562, 6.607], [8.193, 1.436, 3.882], [0.724, 1.966, 7.631], [5.361, 4.195, 2.146], [4.973, 5.778, 6.845], [5.914, 4.051, 8.435], [3.893, 5.908, 3.501], [8.311, 3.178, 0.595], [0.448, 7.108, 3.045], [2.734, 4.705, 2.241]], "C": [[4.765, 2.26, 4.372], [5.065, 6.852, 2.889], [5.304, 7.95, 3.716], [4.039, 5.321, 5.724], [6.073, 4.686, 7.097], [6.543, 6.173, 3.149], [4.239, 2.08, 7.166], [7.295, 3.565, 5.303], [8.179, 4.334, 2.545], [5.455, 1.128, 7.234], [4.337, 5.702, 0.669], [7.705, 4.921, 4.902], [1.875, 2.426, 1.543], [0.105, 0.784, 1.459], [6.472, 2.205, 1.272], [0.721, 0.952, 2.932], [2.53, 5.423, 8.372], [2.228, 5.822, 3.226], [6.304, 3.429, 6.252], [1.368, 3.436, 7.412], [1.058, 5.971, 4.003], [0.738, 6.643, 5.311], [4.041, 1.153, 4.575], [6.854, 5.057, 2.214], [6.905, 2.933, 0.088], [2.037, 8.502, 4.652], [5.577, 0.291, 8.442], [0.928, 8.102, 5.603], [5.925, 0.872, 1.129], [8.134, 6.011, 5.867], [2.361, 3.93, 8.405], [1.519, 8.381, 3.251], [7.226, 1.029, 1.798], [1.181, 6.064, 8.046], [1.428, 2.269, 2.943], [0.228, 4.76, 3.922], [6.486, 5.75, 4.543], [8.207, 2.609, 4.758], [0.279, 5.697, 0.675], [1.882, 3.826, 1.276], [0.469, 4.363, 1.266], [2.669, 1.282, 4.931], [2.209, 2.597, 4.248]], "H": [[2.288, 1.009, 8.333], [5.195, 0.712, 1.917], [7.594, 7.949, 7.686], [7.302, 7.633, 2.103], [7.036, 5.191, 7.19], [5.628, 5.117, 4.657]], "N": [[2.995, 5.765, 1.133], [3.131, 1.861, 1.03], [4.558, 8.432, 4.795], [1.845, 1.064, 7.42], [2.611, 8.233, 2.207], [1.18, 7.515, 8.14], [0.767, 6.79, 1.607], [3.903, 4.072, 5.503], [3.863, 6.011, 7.911], [3.189, 8.08, 6.669], [4.841, 4.361, 0.731], [1.19, 4.143, 6.306], [7.496, 7.339, 3.073], [8.111, 1.429, 6.973], [6.975, 8.408, 5.375], [3.581, 6.238, 4.891], [0.602, 1.975, 0.748], [4.297, 8.141, 0.41], [5.836, 2.859, 2.324], [6.947, 1.11, 3.232], [5.704, 7.138, 6.744], [6.447, 6.829, 0.584], [4.087, 4.461, 3.046]]}}, "run_times": ["melt and quenches on learned NEPs in LAMMPS, and an anneal on PET-MAD-S 1.6, 6 runs (103 to 107 atoms): 5,211 to 6,112 s each on 4 vCPUs (AMD EPYC).", "r²SCAN+rVV10 relaxation in VASP, 5 runs (103 to 107 atoms): 278 to 801 s each on 16 vCPUs (AMD EPYC, Intel Xeon).", "r²SCAN response to a field in VASP, 3 runs (103 to 107 atoms): 838 to 1,158 s each on 16 vCPUs (AMD EPYC).", "r²SCAN+rVV10 force constants in VASP, 2 runs (104 to 107 atoms): 399 to 921 s each on 16 vCPUs (AMD EPYC, Intel Xeon).", "r²SCAN+rVV10 elastic constants in VASP, 4 runs (104 to 107 atoms): 512 to 762 s each on 16 vCPUs (AMD EPYC, Intel Xeon).", "HSE06 levels in VASP, 3 runs (103 to 107 atoms): 47 to 80 s each on 16 vCPUs (AMD EPYC, Intel Xeon).", "r²SCAN optical spectrum in VASP, 3 runs (103 to 107 atoms): 146 to 262 s each on 16 vCPUs (AMD EPYC).", "r²SCAN+rVV10 force constants in VASP, with no result: 448 s on 16 vCPUs (AMD EPYC).", "r²SCAN+rVV10 elastic constants in VASP, with no result: 646 s on 16 vCPUs (AMD EPYC)."]}